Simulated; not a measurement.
{"conductor": "Al3Sc (L12)", "boundary": "Σ5 (210)[001] symmetric tilt boundary", "disorientation_deg": 36.9, "guest": "Al in place of Sc", "series": ["The resistance that guests add to the Σ5 (210)[001] symmetric tilt boundary of Al3Sc (L12)", "The resistance that Al adds to conductors' grain boundaries"], "method": "Landauer transmission at zero bias between two semi-infinite perfect crystals, from plane-wave PAW DFT in our DFT code, in r²SCAN, PBEsol and LAK (the meta-GGA of Lebeda, Aschebrock and Kümmel), all on one structure. The junction's potential comes from a slab of 106 atoms, with about 15 Å or more of each crystal, k-points that span 38 Å or more, a Gaussian smearing of 0.1 eV and no search for lower electronic states. Each crystal's potential comes from a bulk run of its own. The plane waves fade out smoothly around 330 eV in r²SCAN, 300 eV in PBEsol and 570 eV in LAK. The conductance per area, G, is averaged over the electrons' energies at 300 K, with the atoms at rest, and is summed over 1,050 inequivalent k-points in r²SCAN, which the program refined. With G₁ and G₂ the perfect crystals' ballistic conductances, the specific resistance is 1/G − (1/G₁ + 1/G₂)/2, a formula that takes the arriving electrons' directions to be randomised. 1 fΩ m² is 10⁻¹⁵ Ω m². Those sizes and methods are of the cell with 2.68 guests per nm². The clean boundary has the same cutoffs, in its own repeat.", "structure_found_by": "The clean boundary is flat, ordered and at 0 K. 1,721 trials on interatomic potentials, ranked by the learned potential PET-MAD, proposed its forms, at the crystal's own composition. r²SCAN relaxed the best in a periodic bicrystal, whose boundaries are about 13 Å apart, and this is the lowest that ended soundly, or the simplest that ties with it. It was then set between two perfect crystals at r²SCAN's lattice, which were held at the offset of that bicrystal's grains, and r²SCAN relaxed the 20 Å between them again, in a slab with about 7 Å or more of each. At 0.89 guests per nm², a learned potential proposed the guest's sites, r²SCAN relaxed 5 of them, and the lowest sound one was taken. Each denser cell starts from that site in a smaller repeat, with no new search, so it needn't be the lowest form at its coverage, and whether it would form wasn't calculated. Every cell was relaxed as a bicrystal with guests at one of its two boundaries, whose grains could part and slide, and then between perfect crystals as the clean one was. The guests are an ordered array, and not a random one. The dilute guest had no moment over 0.1 μB, so no cell has spin.", "tests": "On 15 ordered grain boundaries in 11 conductors, 25 Å of each crystal in the slab changed the resistance by at most 0.5%. Relaxing a region about 10 Å thicker around each of those boundaries changed its resistance by at most 2%. As a second code, SIESTA with TBtrans repeated 200 of our smaller ordered boundaries in PBEsol, on the same structures and by the same formula. Of those, 95 had a guest, and 183 were drawn at random. It gave no result on 2 more. Our DFT code's whole resistance differed from SIESTA's by a median 1.3%, and by at most 20%. In seven null tests, in which the guest was the host's own atom in a shaken supercell, the resistance came within 1.5% of the clean boundary's, and our margin for a real change is twice that. Without the refined run, what the guests add in the main method moved by a median 0.2% of the clean boundary's resistance, and by at most 3%, in 51 cells of 19 cases. A null test at copper's coherent twin was then 3.6% off, so without that run the margin is 7% at a boundary that reflects under a tenth.", "lab_check": "We found no usable measurement of what a known amount of an impurity adds to a boundary's resistance. On elemental metals' clean boundaries this method missed its lab check, as in earlier studies, since real polycrystals resisted up to several times as much.", "the_dilute_site": {"about": "In r²SCAN, PBEsol and RPBE, on r²SCAN's structures, scaled to each method's lattice, at a fixed length and at 0 K. A negative energy favours the boundary over the guest's lowest such site in the bulk. In 20 tests, twice the area moved such an energy by about 0.04 eV on average (3 to 6% of the mean size), and by 0.2 eV at most. The lab check above isn't of these energies.", "sort": "in place of Sc", "distance_from_the_boundary's_plane_A": 1.32, "segregation_energy_eV": {"r²SCAN": -0.44, "PBEsol": -0.37, "RPBE": -0.34}}, "by_coverage": [{"guests_per_nm2": 0.89, "guests'_spacing_along_their_rows_and_between_those_A": [9.1, 12.3], "doubts": ["Some of these results are doubtful; see the notes after them."], "results": {"r²SCAN": {"specific_resistance_fOhm_m2": 1.7, "conductance_per_fOhm_m2": 0.291, "perfect_crystal's_ballistic_conductance_per_fOhm_m2": 0.576, "percent_of_channels_reflected": 49.5, "program's_estimate_of_the_k_sum's_error_in_the_conductance_percent": 1.0}, "PBEsol": {"specific_resistance_fOhm_m2": 1.66, "conductance_per_fOhm_m2": 0.2956, "perfect_crystal's_ballistic_conductance_per_fOhm_m2": 0.579, "percent_of_channels_reflected": 48.9, "program's_estimate_of_the_k_sum's_error_in_the_conductance_percent": 1.0}, "LAK": {"specific_resistance_fOhm_m2": 1.73, "conductance_per_fOhm_m2": 0.2884, "perfect_crystal's_ballistic_conductance_per_fOhm_m2": 0.575, "percent_of_channels_reflected": 49.8, "program's_estimate_of_the_k_sum's_error_in_the_conductance_percent": 0.9}}, "clean_boundary's_specific_resistance_fOhm_m2": {"r²SCAN": 1.54, "PBEsol": 1.48, "LAK": 1.56}, "added_resistance_fOhm_m2": {"r²SCAN": 0.16, "PBEsol": 0.18, "LAK": 0.17}, "added_as_percent_of_the_clean": {"r²SCAN": 11, "PBEsol": 12, "LAK": 11}, "agreement": "All 3 methods with a value have it raise the resistance, by 11% to 12%.", "in_r²SCAN": {"guest's_neighbours_within_1.25_times_its_shortest_bonds_A": {"Al": [2.61, 2.61, 2.63, 2.63, 2.7, 2.7, 3.2], "Sc": [2.88, 2.9]}, "widening_over_the_clean_boundary_A": 0.0, "grains'_slide_from_the_start_A": 0.01, "largest_change_in_a_distance_under_3.5_A_from_the_start_A": 0.02, "guest's_Bader_charge_e": "left out, as the program doubted its basins"}, "notes_on_the_results": {"doubts": ["In r²SCAN and PBEsol and LAK this cell or the clean one lacks the second, refined self-consistent run, so their difference is less sure."]}}, {"guests_per_nm2": 2.68, "guests'_spacing_along_their_rows_and_between_those_A": [4.1, 9.1], "doubts": ["Some of these results are doubtful; see the notes after them."], "results": {"r²SCAN": {"specific_resistance_fOhm_m2": 2.04, "conductance_per_fOhm_m2": 0.2647, "perfect_crystal's_ballistic_conductance_per_fOhm_m2": 0.575, "percent_of_channels_reflected": 53.9, "program's_estimate_of_the_k_sum's_error_in_the_conductance_percent": 0.6}, "PBEsol": {"specific_resistance_fOhm_m2": 2.0, "conductance_per_fOhm_m2": 0.2684, "perfect_crystal's_ballistic_conductance_per_fOhm_m2": 0.578, "percent_of_channels_reflected": 53.6, "program's_estimate_of_the_k_sum's_error_in_the_conductance_percent": 0.6}, "LAK": {"specific_resistance_fOhm_m2": 2.06, "conductance_per_fOhm_m2": 0.2629, "perfect_crystal's_ballistic_conductance_per_fOhm_m2": 0.574, "percent_of_channels_reflected": 54.2, "program's_estimate_of_the_k_sum's_error_in_the_conductance_percent": 0.6}}, "clean_boundary's_specific_resistance_fOhm_m2": {"r²SCAN": 1.54, "PBEsol": 1.48, "LAK": 1.56}, "added_resistance_fOhm_m2": {"r²SCAN": 0.5, "PBEsol": 0.52, "LAK": 0.5}, "added_as_percent_of_the_clean": {"r²SCAN": 33, "PBEsol": 35, "LAK": 32}, "agreement": "All 3 methods with a value have it raise the resistance, by 32% to 35%.", "in_r²SCAN": {"guest's_neighbours_within_1.25_times_its_shortest_bonds_A": {"Al": [2.58, 2.58, 2.61, 2.61, 2.69, 2.69, 3.15], "Sc": [2.92, 2.98]}, "widening_over_the_clean_boundary_A": -0.01, "grains'_slide_from_the_start_A": 0.03, "largest_change_in_a_distance_under_3.5_A_from_the_start_A": 0.11, "guest's_Bader_charge_e": "left out, as the program doubted its basins"}, "notes_on_the_results": {"doubts": ["In r²SCAN and PBEsol and LAK this cell or the clean one lacks the second, refined self-consistent run, so their difference is less sure."]}}], "the_boundary": {"about": "In r²SCAN, for the clean boundary in the periodic bicrystal. A bond joins unlike atoms within 3.61 Å. An atom is disturbed if its neighbours lie, as a root mean square, over a tenth of the shortest bond from their places in either grain.", "lattice_constants_A": [4.087, 4.087, 4.087], "energy_J_m2": 0.9, "excess_volume_A3_per_A2": 0.41, "repeat's_area_A2": 37.3, "the_boundary's_plane_is": "a glide plane", "disturbed_atoms_per_nm2": 26.8, "net_bonds_missing_per_nm2": 0.0, "shortest_distances_A": {"bicrystal": {"Al–Al": 2.56, "Al–Sc": 2.85, "Sc–Sc": 4.0}, "bulk": {"Al–Al": 2.89, "Al–Sc": 2.89, "Sc–Sc": 4.09}}}, "structure_at_2.68_guests_per_nm2": {"guest's_place_among_the_atoms_between_counted_from_0": 18, "repeat_in_the_plane_A": [[4.0866, 0.0, 0.0], [0.0, 9.1379, 0.0]], "lower_crystal": {"fills_the_heights_below_A": 3.416, "vectors_A": [[4.0866, 0.0, 0.0], [0.0, 9.1379, 0.0], [0.0, -3.6552, 1.8276]], "atoms_A": [["Sc", 0.0, 1.394, 4.787], ["Al", 2.043, -0.434, 5.701], ["Al", 2.043, 2.308, 6.614], ["Al", 0.0, 0.48, 7.528]]}, "atoms_between_A": [["Al", 0.0, 7.794, 3.874], ["Al", 2.043, 3.22, 3.888], ["Al", 2.043, 5.962, 4.784], ["Sc", 0.0, 1.389, 4.809], ["Al", 0.0, 4.135, 5.705], ["Al", 2.043, 8.701, 5.707], ["Sc", 0.0, 6.872, 6.591], ["Al", 2.044, 2.328, 6.619], ["Al", 2.043, 5.073, 7.535], ["Al", 0.0, 0.45, 7.632], ["Sc", 0.0, 3.267, 8.437], ["Al", 2.043, 7.844, 8.48], ["Al", 2.043, 1.372, 9.301], ["Al", 0.0, 6.037, 9.34], ["Al", 2.043, 4.085, 10.317], ["Al", 2.043, 6.707, 10.924], ["Al", 0.0, 2.242, 11.155], ["Al", 2.043, 0.511, 11.79], ["Al", 0.0, 8.021, 11.792], ["Sc", 0.0, 5.077, 12.281], ["Al", 2.043, 2.948, 12.96], ["Al", 2.044, 7.618, 13.498], ["Sc", 0.0, 0.735, 14.045], ["Al", 2.044, 5.1, 14.425], ["Al", 0.0, 6.86, 15.128], ["Al", 2.043, 2.236, 15.445], ["Al", 2.043, 8.703, 16.058], ["Sc", 0.0, 4.112, 16.144], ["Al", 0.0, 1.348, 17.022], ["Al", 2.043, 5.945, 17.05], ["Sc", 0.0, 7.759, 17.933], ["Al", 2.043, 3.216, 17.997], ["Al", 2.043, 0.458, 18.851], ["Al", 0.0, 5.026, 18.874], ["Al", 2.044, 6.864, 19.78], ["Sc", 0.0, 2.279, 19.787], ["Al", 0.0, 8.684, 20.687], ["Al", 2.043, 4.111, 20.714], ["Al", 2.043, 1.368, 21.612], ["Sc", 0.0, 5.946, 21.612], ["Al", 0.0, 3.197, 22.528], ["Al", 2.043, 7.771, 22.516]], "upper_crystal": {"fills_the_heights_above_A": 22.986, "vectors_A": [[-4.0866, 0.0, 0.0], [0.0, -9.1379, 0.0], [0.0, 3.6552, 1.8276]], "atoms_A": [["Sc", 4.087, 7.768, 17.961], ["Al", 2.043, 9.595, 18.874], ["Al", 2.043, 6.854, 19.788], ["Al", 4.087, 8.682, 20.702]]}}, "run_times": ["r²SCAN relaxation between two leads, in our DFT code (74 atoms): 8 s on one H200.", "r²SCAN relaxation of a bicrystal and its third vector, in our DFT code (168 atoms): 90 s on 32 vCPUs (Intel Xeon).", "r²SCAN relaxation of a bicrystal and its third vector, in our DFT code (168 atoms): 9 s on one H200.", "r²SCAN relaxation between two leads, in our DFT code (222 atoms): 16 s on one H100.", "r²SCAN transmission in our DFT code, 2 runs (106 to 318 atoms): 83 to 303 s each on one H100.", "PBEsol transmission in our DFT code, 2 runs (106 to 318 atoms): 79 to 280 s each on one H100.", "LAK transmission in our DFT code, 2 runs (106 to 318 atoms): 114 to 513 s each on one H100.", "r²SCAN transmission in our DFT code (106 atoms): 943 s on 32 vCPUs (Intel Xeon).", "PBEsol transmission in our DFT code (106 atoms): 257 s on 32 vCPUs (AMD EPYC).", "LAK transmission in our DFT code (106 atoms): 768 s on 32 vCPUs (AMD EPYC).", "r²SCAN relaxation of a bicrystal and its third vector, in our DFT code, 2 runs (56 atoms): 23 to 24 s each on 16 vCPUs (AMD EPYC).", "r²SCAN relaxation between two leads, in our DFT code (74 atoms): 132 s on 32 vCPUs (Intel Xeon)."]}